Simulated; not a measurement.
{"formula": "Sr3Fe2RuO9", "space_group": "P-3m1", "property": "surface energy and work function", "of": {"face": "(0 0 0 1)", "terminations": ["Fe, with SrO3 at 1.07 Å beneath it as cut", "SrO3, with Ru at 1.12 Å beneath it as cut"]}, "method": {"name": "r²SCAN on a slab", "program": "dft", "known_error": "In our r²SCAN tests on four faces of Fe and Ni, work functions were 0.25 to 1.0 eV too low, and Fe's mean surface energy matched measurement; other magnets' are untested."}, "notes": ["The slab was started in the crystal's magnetic order, and no other was tried at the face.", "The surface stress is rough: in our test on one face of a metal, it went from 0.8 to 1.9 N/m with the mesh and the thickness.", "The moments are sizes, for each element's outermost atoms, however deep those lie. Each is within a sphere whose radius is about 0.4 of its atom's shortest bond, so a change in that bond at the face changes the value by that alone.", "The cut breaks 22.9 Sr–O (2.66 to 2.81 Å) and 11.4 Fe–O (1.93 to 2.11 Å) bonds per nm², for the two new faces together.", "The slab's two sides differ, so its energy and stress are their means, and any pair of numbers is in the order of the terminations.", "The slab's atoms weren't shaken in DFT, so any distortion that orders the orbitals at the face may have been missed. In our tests with a U on six faces whose ions have a choice of orbitals, shaking lowered two surface energies, by 12 and 23%.", "The slab is bare and stoichiometric. A learned potential (PET-OMat) chose its cut and starting positions, from which r²SCAN relaxed it, with its middle held. A reconstruction may have been missed, and no other thickness was tried.", "The remaining notes are on the crystal's structure and ground state.", "Without a U, r²SCAN can turn an insulating oxide or halide with moments into a metal.", "r²SCAN can give a metal moments that are too large, or that the real one lacks, and can choose the wrong order."], "caution": "Some of these results are doubtful; see the notes after them.", "structure": {"cell": {"a": 5.504, "c": 6.751}, "sites": [["Sr", "1a", 0, 0, 0], ["Sr", "2d", "1/3", "2/3", 0.3311], ["Fe", "2d", "1/3", "2/3", 0.8414], ["Ru", "1b", 0, 0, 0.5], ["O", "3e", 0.5, 0, 0], ["O", "6i", 0.1662, 0.8338, 0.6653]], "relaxed_in": "r²SCAN", "starting_structure": "a calculated one from the Alexandria database", "slab": {"atoms": 60, "thickness_A": 13.5, "surface_cell": {"a": 5.43, "b": 9.65, "gamma": 90.0}}}, "values": {"mean_surface_energy_J_per_m2": 1.48, "work_function_eV": [2.64, 4.3], "mean_tensile_surface_stress_averaged_over_directions_N_per_m": -1.4, "outer_atoms_move_out_from_slab_middle_A": [{"Fe": -0.21}, {"O": {"least": -0.22, "greatest": -0.03}, "Sr": -0.15}], "moment_within_spheres_of_topmost_atoms_μB": [{"Fe": 3.26, "Ru": 1.41}, {"Fe": 3.06, "Ru": 0.89}], "their_moment_within_spheres_in_the_crystal_μB": [{"Fe": 3.45, "Ru": 1.43}, {"Fe": 3.45, "Ru": 1.43}]}, "ground_state": {"method": "r²SCAN", "program": "dft", "energy_above_hull_meV_per_atom": 12, "magnetic_order": "antiferromagnetic"}, "notes_on_the_results": {"notes": ["The slab has a gap of 0.11 eV, at whose middle the Fermi level is taken.", "In r²SCAN+U (U = 2.5 eV on Fe) the crystal is a metal. Here it's relaxed and cut without the U, which our slabs keep only for closed shells, or for magnets with a clear gap. The slab's d or f electrons may still have settled in other orbitals than the crystal's, which isn't checked directly.", "The remaining notes are on the crystal's structure and ground state.", "In its magnetic order, a distortion strains the crystal by up to 2.5% and shifts atoms by up to 0.08 Å, which is averaged out in the structure that is given.", "The ground state leaves out spin–orbit coupling, which is strong on Ru, and can change or remove the moments, and with them the order and any gap."]}, "run_times": {"this_property": ["The learned potential PET-OMat, first guess at the structure, which DFT may not use (30 atoms): 11 s on 4 vCPUs (Intel Xeon).", "The learned potential PET-OMat, screening and relaxations of candidate slabs, 5 runs: from 12 s (at most 96 atoms) to 8.2 min (at most 200 atoms, 6 faces) on 16 vCPUs (AMD EPYC), summing to 22 min.", "r²SCAN relaxation in a fixed cell, 2 runs (120 atoms, 16 k-points, spin-polarised, cell with vacuum): 9.6 min (8 steps) and 12 min (10 steps) on 32 vCPUs (AMD EPYC).", "r²SCAN relaxation in a fixed cell, 2 runs (spin-polarised, cell with vacuum): 3.0 min (60 atoms, 28 k-points, 8 steps) and 12 min (90 atoms, 25 k-points, 10 steps) on 16 vCPUs (AMD EPYC).", "r²SCAN single point, 7 runs (spin-polarised): from 67 s (30 atoms, 600 k-points) to 16 min (120 atoms, 25 k-points, cell with vacuum) on 16 vCPUs (AMD EPYC), summing to 55 min.", "r²SCAN single point with band energies, 2 runs (spin-polarised, cell with vacuum): 3.3 min (60 atoms, 60 k-points, bands at 18 k-points) and 13 min (90 atoms, 49 k-points, bands at 20 k-points) on 16 vCPUs (AMD EPYC).", "Together these used 40 vCPU-hours.", "These runs were for 4 cuts of its faces together."]}}